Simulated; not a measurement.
{"formula": "CuZn2AlS4", "space_group": "I-42m", "property": "point defect", "of": {"defect": "Ni on Zn's site"}, "method": {"name": "HSE06 supercell at one k-point, with the atoms held where r²SCAN left them after a search in PBEsol, and corrected for its size", "program": "VASP 6.6.1, with our DFT code for the band gap and the permittivities, and pydefect 0.10.1 for the correction", "known_error": "Twelve levels of V to Ni in five semiconductors, none an oxide or halide, lay 0.2 eV too near the valence band on average and up to 0.75."}, "notes": ["Where Ni has a partly filled d or f shell, its levels are less sure, since its structures and spins are r²SCAN's, and a hybrid too can misplace such a shell.", "An electron that might trap itself beside it wasn't sought. Only the nearest neighbours are listed, so longer bonds may be left out.", "The remaining notes are on the crystal's structure and ground state.", "r²SCAN puts Cu's and Ag's filled d levels too high, so such a compound's gap is typically 0.6 to 1.1 eV too narrow, and can close."], "caution": "Some of these results are doubtful; see the notes after them.", "values": {"host_band_gap_eV": 3.08, "stable_charges": [0, -1], "transition_levels": [{"charges": "0/-1", "above_valence_band_eV": 1.79, "below_conduction_band_eV": 1.29}]}, "structure": {"cell": {"a": 5.343, "c": 10.63}, "sites": [["Cu", "2a", 0, 0, 0], ["Zn", "4d", 0, 0.5, 0.25], ["Al", "2b", 0, 0, 0.5], ["S", "8i", 0.2463, 0.2463, 0.3786]], "relaxed_in": "r²SCAN", "starting_structure": "a calculated one, made by putting other elements into a structure from the Materials Project or the Crystallography Open Database and relaxing it with the learned potential PET-OMat"}, "ground_state": {"method": "r²SCAN", "program": "our DFT code", "energy_above_hull_meV_per_atom": 1, "magnetic_order": "none"}, "notes_on_the_results": {"notes": ["Charges from +4 to −2 were calculated, in a supercell of 48 atoms whose images lie 10.0 Å apart. There, at one mean-value k-point, away from Γ, VASP relaxed 29 defect structures with PBEsol, and then, with r²SCAN, the best at each charge that the defect held. A relaxation stops, often at its first step in the second functional, once it is predicted to gain under 4 meV more in the first or 8 meV in the second, and that gain is counted. One that runs out of steps may have up to 50 meV left. The size correction (after Kumagai and Oba) uses a static permittivity of 8.3.", "VASP then ran HSE06 on four of the defect's structures and on the perfect cell, with the atoms held. Those are the states that were stable in r²SCAN or might become so, and the hybrid hasn't tested any other charge. The valence-band top is the perfect cell's highest level, moved by r²SCAN's step from its k-point to the true top, and the gap of 3.1 eV is HSE06's by our DFT code.", "As the Fermi level rises through the gap, the defect's charge goes from 0 to −1. (0/−1) lies 1.79 eV above the valence-band top and 1.29 eV below the conduction-band bottom. No positive state was found to be stable in the gap (though the crossing (+1/0) lies only 0.19 eV inside the valence band).", "Counting from the valence-band top, the study from r²SCAN's energies, in the same gap, has (+1/0) at 0.52 eV; (0/−1) at 1.92 eV.", "At a charge of 0, with two unpaired electrons and 85% of the atoms' spin on one Ni, it has 4 S at 2.29 Å, where Zn had 4 S at 2.33 Å. At a charge of −1, with one unpaired electron and 95% of the atoms' spin on one Ni, it has 4 S at 2.28 Å, where Zn had 4 S at 2.33 Å.", "HSE06 often makes so wide a gap too narrow, by a few tenths of an eV or, in the widest, by over 2 eV, so levels may lie further from one edge or both than is given, and one just inside the true gap may be missed."]}, "run_times": {"this_property": ["Our DFT code, r²SCAN single point (8 atoms, 75 k-points): 4 s on 4 vCPUs (AMD EPYC).", "Our DFT code, HSE06 single point (8 atoms, 75 k-points): 24 s on 16 vCPUs (AMD EPYC).", "Our DFT code, r²SCAN single point with band energies (8 atoms, 147 k-points, bands at 4 k-points): 7 s on 4 vCPUs (AMD EPYC).", "Our DFT code, r²SCAN DFPT Γ-point phonons, permittivity and Born charges with their ground state (8 atoms, 5×5×5 k-mesh, further k-points of its own for the field's response): 45 s on 4 vCPUs (AMD EPYC 9R45).", "pydefect, finite-size charge corrections, 34 runs: 2 to 3 s each on 4 vCPUs, summing to 79 s.", "Its runs, timed or not, include those on the perfect crystal, and the semilocal search for the defect's structures."]}}